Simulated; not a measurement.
{"formula": "Ba4PdZn3", "space_group": "Pmm2", "property": "electron–phonon coupling and superconductivity", "method": {"name": "Harmonic phonons and their coupling to the electrons by linear response in r²SCAN, without spin–orbit coupling, and then the isotropic Eliashberg equations, with an assumed μ* of 0.13, the conventional value (arXiv:cond-mat/9604124), which we take at the phonons' root mean square energy", "program": "dft", "known_error": "In our tests on 39 superconductors it gave 0.3 to 5.5 times the measured transition temperature, and typically 1.3 times, on 20 its λ was typically 1.5 times the value inferred from experiment, and a few metals that hardly superconduct, or don't, got transitions of up to 12 K."}, "notes": ["The mesh of phonons stands for a supercell 14 Å wide. The electrons' smearing of 0.4 eV, with which the phonons were calculated, can hide a weak charge-density wave. For the sums over the Fermi surface, the phonons and their coupling were interpolated onto a much denser mesh.", "Spin fluctuations are left out, and if they are strong here they would lower the transition, or remove it.", "Our own script gets the gap at 0 K, which is Δ and not 2Δ, from the isotropic transition by Mitrović's fit, the coherence length from that gap, and the penetration depth from λ and the plasma energy, as means over directions for a crystal without defects."], "values": {"electron_phonon_coupling_lambda": 0.72, "lambda_by_the_element_that_moves": {"Ba": 0.45, "Pd": 0.07, "Zn": 0.2}, "three_lowest_branches_share_of_lambda_percent": 40, "most_strongly_coupled_share_of_the_zone_that_gives_half_of_lambda_percent": 41, "superconducting_temperature_K": 1.7, "superconducting_temperature_at_other_mu_star_K": {"0.10": 2.3, "0.16": 1.2}, "superconducting_temperature_anisotropic_K": 1.8, "superconducting_temperature_by_mcmillans_formula_K": 1.9, "superconducting_temperature_by_allen_and_dynes_formula_K": 1.9, "superconducting_gap_meV": 0.26, "gap_spread_percent": 40, "london_penetration_depth_nm": 100, "coherence_length_nm": 150, "sommerfeld_coefficient_with_phonon_enhancement_mJ_per_K2_per_mol_of_formula_units": 29, "states_of_both_spins_at_fermi_level_per_eV_per_atom": 0.88, "plasma_energy_eV": 2.6, "root_mean_square_fermi_speed_1e6_m_per_s": 0.32, "coupling_weighted_logarithmic_mean_phonon_energy_meV": 5.6, "coupling_weighted_root_mean_square_phonon_energy_meV": 7.6, "lambda_times_mean_square_phonon_energy_meV2": 42, "phonon_energy_below_which_half_of_lambda_lies_meV": 5.6, "highest_phonon_energy_meV": 17}, "structure": {"cell": {"a": 4.73, "b": 4.766, "c": 12.274}, "sites": [["Ba", "1a", 0, 0, 0], ["Ba", "1b", 0, 0.5, 0.4799], ["Ba", "1c", 0.5, 0, 0.7081], ["Ba", "1d", 0.5, 0.5, 0.2087], ["Pd", "1a", 0, 0, 0.301], ["Zn", "1b", 0, 0.5, 0.8024], ["Zn", "1c", 0.5, 0, 0.3977], ["Zn", "1d", 0.5, 0.5, 0.9056]], "relaxed_in": "r²SCAN", "starting_structure": "a calculated one from the Alexandria database"}, "ground_state": {"method": "r²SCAN", "program": "dft", "energy_above_hull_meV_per_atom": 33, "magnetic_order": "none"}, "notes_on_the_results": {"notes": ["The anisotropic transition temperature is from equations that let the gap vary over the Fermi surface, and follow the density of states away from the Fermi level. At a quarter of that temperature, the middle 90% of the states at the Fermi level have gaps of 0.23 to 0.34 meV, a spread of 40% of their mean.", "With an eighth of the points on the mesh for the Fermi surface, λ comes out within 1%, and the transition within 0.1 K. The full mesh's density of states is within 3% of the converged one. There were 2 runs, in which the phonons' mesh, the k-points and the Fermi surface's mesh stood for supercells of the following widths. At 12, 37 and 98 Å, the softest phonons depended much on their interpolation, and λ was 0.72. The run at 14, 29 and 114 Å gave this result. At q = (0, 0, 0.5), q = (0, 0.5, 0), q = (0, 0.5, 0.5), q = (0.5, 0, 0.5), q = (0.5, 0.5, 0) and q = (0.5, 0.5, 0.5) in the reciprocal axes of the cell that is given, where a distortion would double the primitive cell, the phonons are merely interpolated, so an instability there could be missed. Plainly interpolated, some phonons would be imaginary, and only their correction on a finer mesh of k-points makes them real, so λ is rougher than usual."]}, "run_times": {"this_property": ["r²SCAN single point, 2 runs (8 atoms): 8 s (32 k-points) and 31 s (336 k-points) on 4 vCPUs (Intel Xeon).", "r²SCAN relaxation (8 atoms, 128 k-points, 2 steps): 15 s on 16 vCPUs (Intel Xeon).", "r²SCAN DFPT electron–phonon coupling with its ground state, Boltzmann resistivity and Eliashberg equations, 2 runs (8 atoms): 33 min (96 k-points, 12-point q-mesh, 6,144-point fine k- and q-mesh) and 40 min (243 k-points, 9-point q-mesh, 4,608-point fine k- and q-mesh) on 60 vCPUs (Intel Xeon).", "Together these used 74 vCPU-hours."]}}